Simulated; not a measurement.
{"formula": "K2Zr(BO3)2", "space_group": "R-3m", "property": "point defect", "of": {"defect": "Zr on K's site"}, "method": {"name": "HSE06 supercell at one k-point, with the atoms held where r²SCAN left them after a search in PBEsol, and corrected for its size", "program": "VASP 6.6.1, with our DFT code for the band gap and the permittivities, and pydefect 0.10.1 for the correction"}, "notes": ["Charges from +3 to −1 were calculated, in a supercell of 66 atoms whose images lie 10.0 Å apart. There, at one mean-value k-point, away from Γ, VASP relaxed 21 defect structures with PBEsol, and then, with r²SCAN, the best at each charge that the defect held. A relaxation stops, often at its first step in the second functional, once it is predicted to gain under 4 meV more in the first or 8 meV in the second, and that gain is counted. One that runs out of steps may have up to 50 meV left. The size correction (after Kumagai and Oba) uses a static permittivity of 7.7 to 9.7 by axis.", "VASP then ran HSE06 on five of the defect's structures and on the perfect cell, with the atoms held. Those are the states that were stable in r²SCAN or might become so, with any other spin that lay lowest in PBEsol but that neither of the two could hold, and the hybrid hasn't tested any other charge. The valence-band top is the perfect cell's highest level, moved by r²SCAN's step from its k-point to the true top, and the gap of 5.3 eV is HSE06's by our DFT code.", "Where Zr has a partly filled d or f shell, its levels are less sure, since its structures and spins come from semilocal functionals, and a hybrid too can misplace such a shell.", "Only the nearest neighbours are listed, so longer bonds may be left out.", "The remaining notes are on the crystal's structure and ground state.", "The gap in r²SCAN is typically 20 to 30% too narrow, by our tests."], "caution": "Some of these results are doubtful; see the notes after them.", "values": {"host_band_gap_eV": 5.3, "stable_charges": [3, 2, 1, 0, -1], "transition_levels": [{"charges": "+3/+2", "above_valence_band_eV": 2.4, "below_conduction_band_eV": 2.89}, {"charges": "+2/+1", "above_valence_band_eV": 3.51, "below_conduction_band_eV": 1.79}, {"charges": "+1/0", "above_valence_band_eV": 4.39, "below_conduction_band_eV": 0.91}, {"charges": "0/-1", "above_valence_band_eV": 4.98, "below_conduction_band_eV": 0.32}]}, "structure": {"cell": {"a": 5.297, "c": 17.456}, "sites": [["K", "6c", 0, 0, 0.21], ["Zr", "3a", 0, 0, 0], ["B", "6c", 0, 0, 0.404], ["O", "18h", 0.15, 0.85, 0.5955]], "relaxed_in": "r²SCAN", "starting_structure": "a measured one from the Crystallography Open Database"}, "ground_state": {"method": "r²SCAN", "program": "our DFT code", "energy_above_hull_meV_per_atom": 0, "magnetic_order": "none"}, "notes_on_the_results": {"notes": ["As the Fermi level rises through the gap, the defect's charge goes from +3 to +2, then +1, then 0, then −1. (+3/+2) lies 2.40 eV above the valence-band top and 2.89 eV below the conduction-band bottom. (+2/+1) lies 3.51 eV above the valence-band top and 1.79 eV below the conduction-band bottom. (+1/0) lies 4.39 eV above the valence-band top and 0.91 eV below the conduction-band bottom. (0/−1) lies 4.98 eV above the valence-band top and 0.32 eV below the conduction-band bottom.", "Counting from the valence-band top, the study from r²SCAN's energies, in the same gap, has (+3/+2) at 2.56 eV; (+2/+1) at 3.49 eV; (+1/0) at 4.22 eV; (0/−1) at 4.90 eV.", "At a charge of +3, it has 7 O at 2.14 to 2.97 Å, 3 B at 2.76 to 3.55 Å and 1 K at 3.17 Å, where K had 9 O at 2.80 to 2.95 Å, 4 B at 3.19 to 3.39 Å and 3 K at 3.41 Å (of which 2 K are now 3.71 Å away, 1 B is now 3.94 Å away and 2 O are now 3.51 Å away), and lies 0.7 Å off the site. At a charge of +2, with one unpaired electron and 89% of the atoms' spin on one Zr, it has 7 O at 2.20 to 2.57 Å and 4 B at 2.62 to 3.07 Å, where K had 9 O at 2.80 to 2.95 Å, 4 B at 3.19 to 3.39 Å and 3 K at 3.41 Å (of which 3 K are now 3.69 to 3.89 Å away and 3 O are now 3.44 to 3.79 Å away), and lies 0.8 Å off the site, and one O atom has moved 0.7 Å towards the defect's site. At a charge of +1, it has 7 O at 2.25 to 2.55 Å and 4 B at 2.28 to 2.99 Å, where K had 9 O at 2.80 to 2.95 Å, 4 B at 3.19 to 3.39 Å and 3 K at 3.41 Å (of which 3 K are now 3.79 to 3.91 Å away and 3 O are now 3.64 to 3.87 Å away), and lies 0.9 Å off the site. At a charge of 0, with one unpaired electron and 72% of the atoms' spin on one Zr, it has 7 O at 2.30 to 2.84 Å and 4 B at 2.34 to 3.08 Å, where K had 9 O at 2.80 to 2.95 Å, 4 B at 3.19 to 3.39 Å and 3 K at 3.41 Å (of which 3 K are now 3.80 to 4.01 Å away and 3 O are now 3.70 Å away), and lies 0.8 Å off the site, and one O atom has moved 0.7 Å towards the defect's site. At a charge of −1, it has 5 O at 2.30 to 2.40 Å and 4 B at 2.36 to 3.16 Å, where K had 9 O at 2.80 to 2.95 Å, 4 B at 3.19 to 3.39 Å and 3 K at 3.41 Å (of which 3 K are now 3.74 to 4.18 Å away and 5 O are now 3.01 to 3.77 Å away), and lies 0.9 Å off the site, and one O atom has moved 0.8 Å towards the defect's site.", "In the study in r²SCAN, the last electron at a charge of −1 is bound hardly more deeply, if at all, than one that traps itself in the perfect crystal, which gains 0.34 eV with its self-interaction avoided. So it may belong or pass to the host, and that charge may not be stable. HSE06 often makes so wide a gap too narrow, by a few tenths of an eV or, in the widest, by over 2 eV, so levels may lie further from one edge or both than is given, and one just inside the true gap may be missed."], "on_the_method": {"known_error": "This sort of defect wasn't checked systematically, but donors' levels deeper than 0.1 eV were 0.3 eV from measured ones on average, and anion vacancies' 0.5 eV."}}, "run_times": {"this_property": ["Our DFT code, r²SCAN single point (11 atoms, 108 k-points): 6 s on 4 vCPUs (Intel Xeon).", "Our DFT code, HSE06 single point with band energies (11 atoms, 50 k-points, bands at 1 k-point): 9 s on 16 vCPUs (AMD EPYC).", "Our DFT code, r²SCAN single point with band energies (11 atoms, 196 k-points, bands at 4 k-points): 6 s on 4 vCPUs (Intel Xeon).", "Our DFT code, r²SCAN DFPT Γ-point phonons, permittivity and Born charges with their ground state (11 atoms, 108 k-points, further k-points of its own for the field's response): 14 s on 16 vCPUs (Intel Xeon).", "pydefect, finite-size charge corrections, 26 runs: 2 to 3 s each on 4 vCPUs (AMD EPYC), summing to 66 s.", "Its runs, timed or not, include those on the perfect crystal, and the semilocal search for the defect's structures."]}}